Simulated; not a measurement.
{"formula": "CsNaZrS3", "space_group": "Cmcm", "property": "band gap", "method": {"name": "HSE06, without phonons or spin–orbit coupling, but for the values that name the coupling", "program": "dft", "known_error": "In our tests on 150 semiconductors to which it gave 1 to 4 eV, HSE06 missed the measured gap by 0.3 eV on average, and was up to about 1 eV too narrow in ionic ones."}, "notes": ["Coordinates of k are in the reciprocal axes of the conventional cell."], "values": {"band_gap_eV": 2.72, "gap_type": "indirect", "valence_top_at": "zone-boundary point k = (0, 1, 0)", "conduction_bottom_at": "Γ", "least_direct_gap_eV": 2.8, "least_direct_gap_at": "zone-boundary point k = (0, 1, 0)", "band_gap_with_spin_orbit_eV": 2.72}, "structure": {"cell": {"a": 7.292, "b": 13.326, "c": 7.026}, "sites": [["Cs", "4c", 0, 0.2367, 0.25], ["Na", "4c", 0, 0.9306, 0.25], ["Zr", "4c", 0, 0.553, 0.25], ["S", "4c", 0, 0.7283, 0.25], ["S", "8e", 0.2674, 0, 0]], "relaxed_in": "r²SCAN+rVV10", "starting_structure": "a calculated one, made by putting other elements into a structure from the Materials Project or the Crystallography Open Database and relaxing it with the learned potential PET-OMat"}, "ground_state": {"method": "r²SCAN+rVV10", "program": "dft", "energy_above_hull_meV_per_atom": 37, "band_gap_eV": 2.12, "magnetic_order": "none"}, "notes_on_the_results": {"notes": ["Spin–orbit coupling doesn't change the gap in r²SCAN on this structure, and so is taken not to change HSE06's."]}, "run_times": {"this_property": ["HSE06 single point with band energies (12 atoms, 36 k-points, bands at 5 k-points): 31 s on 16 vCPUs (Intel Xeon).", "r²SCAN single point, 2 runs (12 atoms): 9 s (36 k-points) and 18 s (120 k-points) on 4 vCPUs (Intel Xeon).", "r²SCAN single point with band energies (12 atoms, 36 k-points, bands at 52 k-points): 5 s on 16 vCPUs (Intel Xeon).", "r²SCAN single point with band energies (12 atoms, 36 k-points, bands at 15 k-points): 14 s on 4 vCPUs (Intel Xeon).", "r²SCAN+SOC single point with band energies (12 atoms, 36 k-points, with a search for the band edges over many further k-points): 13 s on 16 vCPUs (Intel Xeon).", "Together these used 16 vCPU-minutes.", "Of these, the runs added for a study of the band edges with spin–orbit coupling (methods run: r²SCAN, r²SCAN+SOC) used 7.5 vCPU-minutes.", "A calculation may also rest on runs that weren't added for it."]}}